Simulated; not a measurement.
{"formula": "GeSe2", "space_group": "I-42d", "property": "piezoelectric response", "method": {"name": "r²SCAN+rVV10, from the Berry phases and stresses of strained cells, the Born charges and the vibrations at Γ, at 0 K, with the response to a field in r²SCAN", "program": "dft", "known_error": "In our tests of r²SCAN on three crystals like wurtzite, d₃₃ was 2 to 20% from the measured one, and a soft crystal's coefficients, or those whose electrons' and atoms' parts largely cancel, can be much further off."}, "notes": ["The coefficients are the independent ones of one domain, in Voigt's notation, with x along a and y in the plane of a and b. e is for a held strain, and d for a free crystal.", "The remaining notes are on the crystal's structure and ground state.", "The gap in r²SCAN+rVV10 is typically 20 to 30% too narrow, by our tests."], "caution": "Some of these results are doubtful; see the notes after them.", "structure": {"cell": {"a": 5.798, "c": 9.629}, "sites": [["Ge", "4a", 0, 0, 0], ["Se", "8d", 0.2474, 0.25, 0.125]], "relaxed_in": "r²SCAN+rVV10", "starting_structure": "a calculated one from the Materials Project"}, "values": {"largest_longitudinal_e_C_per_m2": 0.01, "largest_longitudinal_d_pC_per_N": 1.3, "largest_shear_d_pC_per_N": 10.1, "size_of_hydrostatic_d_pC_per_N": 0.0, "largest_longitudinal_g_mV_m_per_N": 14.9, "largest_thickness_coupling_k2_percent": 0.0, "largest_shear_thickness_coupling_k2_percent": 0.4, "largest_clamped_film_e31f_C_per_m2": 0.13, "largest_harvesting_figure_GPa": 0.2, "e_C_per_m2": {"e14": -0.05, "e36": 0.12}, "d_pC_per_N": {"d14": -1.7, "d36": 10.1}, "elastic_constants_GPa": {"C11": 42.4, "C12": 0.8, "C13": 25.7, "C33": 42.0, "C44": 27.9, "C66": 11.4}}, "ground_state": {"method": "r²SCAN+rVV10", "program": "dft", "energy_above_hull_meV_per_atom": 0, "magnetic_order": "none"}, "notes_on_the_results": {"notes": ["The longitudinal e is largest in size along (x, y, z) = (0.58, 0.58, 0.58), at +0.01 C/m². Of that, −0.37 comes from the electrons with the atoms held, and +0.38 from the atoms' shifts, to which the vibration at 248 cm⁻¹ (58% Se and 42% Ge, by kinetic energy) gives +0.29.", "A plate's most nearly longitudinal thickness vibration has a coupling k² of under 0.1%, however the plate is cut. A shear thickness vibration's k² is up to 0.4%, with the normal along (x, y, z) = (0.55, 0.55, 0.64).", "In a film that its substrate holds in the plane, the transverse coefficient e₃₁,f, which is the charge on its faces for a stretch in the plane, is up to 0.13 C/m² in size, with the film's normal along (x, y, z) = (0.36, 0.36, 0.86). The harvesting figure e₃₁,f²/ε is up to 0.2 GPa, with the normal along (x, y, z) = (0.37, 0.37, 0.85), where the film's relative permittivity is 10.2.", "In size, the largest longitudinal d is 1.3 pC/N, along (x, y, z) = (0.58, 0.58, 0.58). The largest voltage coefficient g of a plate with electrodes on its faces, which is d over the free crystal's permittivity, both along its normal, is 14.9 mV m/N, along (x, y, z) = (0.58, 0.58, 0.56). The largest shear coefficient of any cut is 10.1 pC/N in size, with the field along c, and the shear in the plane normal to the field. The crystal isn't polar, so an equal pressure on all sides gives no polarisation.", "The electrons' and the atoms' parts largely cancel, so e and the figures that follow from it are rough."]}, "run_times": {"this_property": ["r²SCAN+rVV10 finite-difference Γ-point phonons with their ground state (6 atoms, 5×5×5 k-mesh): 2.3 min on 16 vCPUs (Intel Xeon).", "r²SCAN DFPT permittivity and Born charges with their ground state (6 atoms, 5×5×5 k-mesh, 6×6×6 k-mesh for the field's response in a reduced basis): 7.8 min on 4 vCPUs (Intel Xeon).", "r²SCAN+rVV10 single point with Berry-phase polarisation, 5 runs (6 atoms, 5×5×5 k-mesh): 31 to 94 s each on 4 vCPUs (Intel Xeon), summing to 4.8 min.", "Together these used 87 vCPU-minutes."]}}